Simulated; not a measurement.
{"formula": "BaSr3Au4", "space_group": "Im-3m", "property": "plasma frequency and Fermi velocity", "method": {"name": "r²SCAN", "program": "The DFT code and BoltzTraP2 26.3.1", "known_error": "In our tests on 28 metals, its plasma frequencies missed the measured ones by 13% in the median and were mostly too high, most of all in the magnets Fe and FeSn, at 1.7 and 2.6 times the measured."}, "notes": ["BoltzTraP2 interpolated the bands from 47 irreducible k-points. The sums over the Fermi surface are at 300 K, without spin–orbit coupling. The plasma frequency is Drude's, unscreened. All electrons are taken to have one mean free path λ, which isn't calculated. Correlations that make electrons heavier are left out."], "values": {"plasma_frequency_eV": 5.2, "rms_fermi_velocity_1e5_m_per_s": 6.57, "resistivity_times_mean_free_path_1e-16_ohm_m2": 12.4}, "structure": {"cell": {"a": 7.707}, "sites": [["Ba", "2a", 0, 0, 0], ["Sr", "6b", 0, 0.5, 0.5], ["Au", "8c", 0.25, 0.25, 0.25]], "relaxed_in": "r²SCAN", "starting_structure": "a calculated one from the Alexandria database"}, "ground_state": {"method": "r²SCAN", "program": "dft", "energy_above_hull_meV_per_atom": 58, "magnetic_order": "none"}, "notes_on_the_results": {"notes": ["On their own k-mesh, these sums have 0.69 states per eV and atom at the Fermi level."]}, "run_times": {"this_property": ["r²SCAN single point with band energies, 2 runs (8 atoms, 6×6×6 k-mesh): 11 s (bands at 20 k-points) and 15 s (bands at 47 k-points) on 4 vCPUs (AMD EPYC).", "r²SCAN single point with band energies (8 atoms, 6×6×6 k-mesh, bands at 320 k-points): 23 s on 16 vCPUs (AMD EPYC).", "BoltzTraP2, band interpolation and Boltzmann transport, 2 runs (8 atoms, 6 bands): 8 s (47 irreducible k-points) and 9 s (20 irreducible k-points) on 4 vCPUs (AMD EPYC).", "Together these used 9.0 vCPU-minutes."]}}